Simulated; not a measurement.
{"formula": "TiPt8", "space_group": "I4/mmm", "property": "barrier to an atom's migration", "of": {"atom": "Pt", "mechanism": "vacancy", "path": "the easiest that leads in all three directions"}, "method": {"name": "r²SCAN in a supercell, on paths from nudged elastic bands in the learned potential PET-MAD", "program": "The DFT code, with UPET 0.3.1 and ASE 3.30 for the paths"}, "notes": ["The barrier is the least energy, above the lowest form of one isolated vacancy, at which the hops that were found join into one network in three directions. The energy to make the vacancy, its binding to other defects, and zero-point motion are left out.", "The supercell has 72 atoms and repeats every 11.4 Å, with the crystal's lattice held. The vacancy is neutral, since the crystal is a metal.", "The potential's own values, the neighbours at the saddle and the size corrections come from structures that the learned potential PET-MAD relaxed and DFT didn't. The potential was trained on r²SCAN.", "Each energy has its own size correction, for the strain between the defect and its periodic copies, which the potential finds in a cell of 288 atoms.", "An element's sites are numbered in the order in which the structure lists them.", "Fixed settings of the search for hops, unless a run says otherwise: BFGS relaxes the defect's forms to 0.015 eV/Å or for 150 steps, whichever comes first. A band starts with 5 to 9 images between its ends, and has springs of 1 eV/Å² and the improved tangent. FIRE moves it to 0.3 eV/Å or for 25 steps, and then, with its top image climbing and looser limits for the others, to 0.04 eV/Å or for 80 steps. A band that passes a resting place is split there. A top image that hasn't settled is then moved on its own, by BFGS. A hop is given up if its ends relax to other places, if over 0.12 eV/Å is left on its top image, or if an atom jumps over 2.2 Å between images. In a larger cell BFGS relaxes each form and saddle to 0.01 eV/Å or for 110 steps, with a saddle kept from moving along its band. Any band still running 120 minutes into the search is stopped, and so is any relaxation at 180 minutes.", "Fixed settings of DFT's correction of a hop: it takes up to 10 quasi-Newton steps, which start from the potential's force constants and move no atom over 0.2 Å. They end once the next is predicted to change the energy by under 0.02 eV, or 0.06 after the last that is allowed, and that change is added. A saddle whose first forces reach 0.15 eV/Å (rms) is also tested by a step off it.", "The values leave out spin–orbit coupling."], "caution": "Some of these results are doubtful; see the notes after them.", "structure": {"cell": {"a": 8.346, "c": 3.915}, "sites": [["Ti", "2a", 0, 0, 0], ["Pt", "8h", 0.3382, 0.3382, 0], ["Pt", "8i", 0.3289, 0, 0]], "relaxed_in": "r²SCAN", "starting_structure": "a measured one from the Crystallography Open Database"}, "values": {"barrier_in_all_three_directions_eV": 1.53, "hops_calculated_in_DFT": [{"between": "Pt1 and Pt1", "length_Å": 2.7, "direction": "along a", "saddle_above_the_lowest_form_eV": 1.53}, {"between": "Pt1 and Pt1", "length_Å": 2.86, "saddle_above_the_lowest_form_eV": 1.53}], "neighbours_of_the_moving_atom": {"at_the_limiting_saddle": "6 Pt at 2.55 to 2.95 Å and 2 Ti at 3.01 Å", "nearest_other_atom_there": "Pt at 3.57 Å", "nearest_Pt_there_had_they_not_moved": "2.40 to 3.12 Å", "nearest_Pt_when_it_is_on_its_lattice_site": "10 at 2.70 to 2.86 Å"}, "size_correction_in_the_barrier_eV": 0.03, "by_the_learned_potential_alone": {"barrier_in_all_three_directions_eV": 1.64, "energies_along_the_limiting_hop_without_size_correction_eV": [0.0, 0.43, 1.22, 1.62, 1.3, 0.48, 0.0], "limiting_hop_bows_by_Å": 0.0}}, "ground_state": {"method": "r²SCAN", "program": "dft", "energy_above_hull_meV_per_atom": 0, "magnetic_order": "none"}, "notes_on_the_results": {"notes": ["As the potential relaxes it, without DFT, the vacancy is lowest at Pt1. It is 0.39 eV higher at Pt2.", "For the lowest vacancy, the limiting saddle and the other saddle, DFT's energy is that of a structure which the potential relaxed and DFT didn't, since DFT's forces on it were already small. Only hops between Pt's own sites were tried, though in an alloy a path through another element's may be lower.", "On the potential's vacancy and saddle, r²SCAN found forces of 0.06 eV/Å (rms), so small that the energy to be gained by relaxing was only estimated.", "The easiest path takes 1.53 eV, by a calculation that rests partly on structures which only the potential relaxed.", "In the supercell the potential has 1.62 eV for the saddle that limits its own easiest path, and on the same structures, with no atom moved, a second potential, PET-OMat, has 1.58 eV.", "The search follows a limited number of forms and hops, and can miss a lower path. Of 11 candidate hops, 6 were followed to a saddle."]}, "run_times": {"this_property": ["The learned potential PET-MAD, relaxations and nudged elastic bands for a vacancy's hops (71 atoms, at least 6 paths, minima and saddles relaxed again with 287 atoms): 2.1 min on 16 vCPUs (AMD EPYC).", "The learned potential PET-MAD, finite-difference Hessian to precondition DFT's steps, 3 runs (71 atoms): 1.7 to 2.8 min each on 4 vCPUs (AMD EPYC), summing to 7.2 min.", "r²SCAN single point, 3 runs (71 atoms, 75 k-points): 8.6 to 12 min each on 16 vCPUs (AMD EPYC), summing to 33 min.", "Together these used 9.9 vCPU-hours."]}}